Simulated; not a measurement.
{"formula": "Ge3O4", "space_group": "P4_2/mbc", "property": "relaxed structure and formation energy", "method": {"name": "r²SCAN", "program": "dft", "known_error": "On oxides and halides in our tests, it missed measured formation enthalpies by 0.07 eV per atom and volumes by 1% on average. Its competing phases and elements may have used any of our builds. Put on one zero, their energies agreed within 0.13 meV per atom in nine of ten, but about one magnetic run in fifty ended in another state."}, "notes": ["A learned potential took the relaxation's first steps, and DFT finished it. No distortion of lower symmetry was looked for, except any that an order of spins or orbitals brings, so the crystal may be unstable against one.", "The hull is built from a list of measured and predicted phases of these elements, in the same method. Most of those were relaxed by a learned potential and then loosely by DFT, which in a few left the potential's cell as it was.", "A label such as Ge1 counts that element's sites, in the structure's order.", "The formation energy is relative to diamond Ge and O₂ molecules.", "The gap in r²SCAN is typically 20 to 30% too narrow, by our tests."], "caution": "Some of these results are doubtful; see the notes after them.", "values": {"formation_energy_eV_per_atom": -1.458, "energy_above_hull_meV_per_atom": 100, "cohesive_energy_eV_per_atom": 4.74, "band_gap_eV": 2.52, "gap_is_direct": false, "least_direct_gap_eV": 2.56, "density_g_per_cm3": 5.13, "volume_Å3_per_atom": 13.03, "magnetic_order": "none", "dimensions_of_bonding": 3, "is_polar": false, "nearest_neighbours_Å": {"Ge–O": 1.9}, "neighbours": {"Ge1": "6 O (4 at 1.90 and 2 at 1.91 Å) [GeO₆ octahedron, angles 84 to 96°]", "Ge2": "4 O (2 at 1.94, 1 at 2.04 and 1 at 2.64 Å) [GeO₃ trigonal pyramid]", "O1": "3 Ge (1 at 1.91 and 2 at 1.94 Å)", "O2": "4 Ge (2 at 1.90, 1 at 2.04 and 1 at 2.64 Å)"}, "shortest_distances_of_other_pairs_Å": {"Ge–Ge": 2.82}, "lowest_mixture_of_other_formulas": [{"formula": "GeO2", "space_group": "P4_2/mnm", "share_of_atoms": 0.857, "formation_energy_eV_per_atom": -1.818, "structure_is_from": "the Materials Project"}, {"formula": "Ge", "share_of_atoms": 0.143}], "energy_above_that_mixture_meV_per_atom": 100}, "structure": {"cell": {"a": 8.042, "c": 5.641}, "sites": [["Ge", "4d", 0, 0.5, 0.25], ["Ge", "8h", 0.1479, 0.1674, 0], ["O", "8g", 0.3318, 0.8318, 0.25], ["O", "8h", 0.1023, 0.6203, 0]], "relaxed_in": "r²SCAN", "before_relaxation": {"source": "a guess, made by putting other elements into another crystal's structure, and relaxing or resizing it with learned potentials", "space_group": "P4_2/mbc", "cell": {"a": 8.07, "c": 5.63}, "sites": [["Ge", "4d", 0, 0.5, 0.25], ["Ge", "8h", 0.1484, 0.1675, 0], ["O", "8g", 0.3316, 0.8316, 0.25], ["O", "8h", 0.1033, 0.6191, 0]]}}, "notes_on_the_results": {"notes": ["Through its 6 O, Ge1 shares edges with 6 Ge, and corners with 4 Ge (Ge–O–Ge 121°). Through its 4 O, Ge2 shares edges with 2 Ge, and corners with 6 Ge (Ge–O–Ge 121 to 130°).", "Learned potentials relaxed some other structures of this formula and put them higher, and DFT didn't calculate them, so one may still be lower.", "The relaxed crystal is itself among the listed phases, one built by analogy with a form of Pb₃O₄.", "No moments survive from a start with parallel spins.", "The band gap is indirect, from M to Γ. The least direct gap lies at Γ."]}, "run_times": {"relaxation_and_ground_state": ["The learned potential PET-MAD, first guess at the structure, which DFT may not use (28 atoms): 10 s on 4 vCPUs (Intel Xeon).", "r²SCAN single point (28 atoms, 24 k-points, spin-polarised): 18 s on 4 vCPUs (AMD EPYC).", "r²SCAN single point (28 atoms, 175 k-points): 6 s on 16 vCPUs (AMD EPYC).", "r²SCAN relaxation (28 atoms, 24 k-points, 6 steps): 18 s on 4 vCPUs (AMD EPYC).", "r²SCAN single point with band energies (28 atoms, 24 k-points, bands at 39 k-points): 11 s on 16 vCPUs (AMD EPYC).", "r²SCAN single point with band energies (28 atoms, 24 k-points, bands at 6 k-points): 9 s on 4 vCPUs (AMD EPYC).", "Together these used 8.2 vCPU-minutes."]}}